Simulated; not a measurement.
{"formula": "Y2FeCo", "space_group": "Amm2", "property": "orbital make-up of the electronic states", "method": {"name": "r²SCAN, with Löwdin's projections of the states", "program": "our DFT code", "known_error": "In our tests on 61 crystals, our DFT code and VASP agreed within 0.05 eV on a centre and 1 point on a share nine times in ten, but another choice of orbitals often changes a share by 10 to 60% of itself, and typically moves a centre by 0.1 eV, or by 0.3 for an early metal's d and 0.7 for a metal's p."}, "notes": ["Our DFT code projects the states on free atoms' orbitals, made orthogonal by Löwdin's method, and our own script averages over energy, so counts and shares are approximate.", "A shell's centre is the mean energy of the middle 80% of its filled states, over all its element's atoms, and its marks are the means around their 10% and 90% points. Its count includes its share of the bonds, so a formally empty shell has one too.", "Energies are from the Fermi level, and states are counted down to −12 eV, or −17 for Y 4d. A shell may have gaps between its marks, so its centre is a mean and needn't be a level. Weight in a distant band can pull a mark far out, and the centre too.", "Densities of states are of both spins, and are converged to about 5%, except beside narrow peaks and in dips. Those at the Fermi level are averaged over about 0.1 eV, so beside a steep edge they take in its tail.", "The rest of the states lies in shells that aren't named, such as most elements' outer s, or in no orbital, as between the atoms. Most metals' empty p shells aren't projected on, so their neighbours' counts and shares take in part of that weight.", "The d shell of Y is wide enough to take in part of the neighbours' states, so its weight in the filled states and at the Fermi level can be too high.", "The remaining notes are on the crystal's structure and ground state.", "r²SCAN puts the magnetic metals Cr, Fe and Co too low in energy beside many of their compounds, so one that has been made can seem unstable, most of all where that element is among its competing phases.", "r²SCAN can give a metal moments that are too large, or that the real one lacks, and can choose the wrong order."], "caution": "The crystal's structure or ground state is in some doubt; see the notes after the results.", "values": {"filled_shells": {"Y 4d": {"electrons_per_atom": 2.1, "centre_eV": -1.66, "lower_mark_eV": -3.5, "upper_mark_eV": -0.3}, "Fe 3d": {"electrons_per_atom": 6.8, "centre_eV": -2.49, "lower_mark_eV": -3.8, "upper_mark_eV": -0.7}, "Co 3d": {"electrons_per_atom": 7.9, "centre_eV": -1.99, "lower_mark_eV": -3.5, "upper_mark_eV": -0.9}}, "states_at_the_fermi_level_per_eV_per_atom": 0.79, "mean_states_per_eV_per_atom_in_ranges_from_the_fermi_level": {"−1.5 to 0 eV": 1.1, "−0.3 to 0 eV": 0.7, "0 to 0.3 eV": 0.68, "0 to 1.5 eV": 1.1}, "shares_at_the_fermi_level_percent": {"Y 4d": 40, "Fe 3d": 22, "Co 3d": 22, "the rest": 16}, "states_at_the_fermi_level_per_eV_per_atom_of_its_element": {"Y 4d": 0.64, "Fe 3d": 0.69, "Co 3d": 0.68}}, "structure": {"cell": {"a": 3.738, "b": 4.311, "c": 10.604}, "sites": [["Y", "2a", 0, 0, 0], ["Y", "2b", 0.5, 0, 0.2857], ["Fe", "2a", 0, 0, 0.6995], ["Co", "2b", 0.5, 0, 0.5773]], "relaxed_in": "r²SCAN", "starting_structure": "a calculated one from the Alexandria database"}, "ground_state": {"method": "r²SCAN", "program": "our DFT code", "energy_above_hull_meV_per_atom": 119, "magnetic_order": "antiferromagnetic"}, "notes_on_the_results": {"notes": ["Within 1.5 eV of the Fermi level the density of states, per eV and atom and averaged over about 0.1 eV, is highest (1.85) at the lower end of that range. Within 1.5 eV of the Fermi level it is lowest (0.55) at +0.20 eV.", "The remaining notes are on the crystal's structure and ground state.", "Another structure of this formula, one from Alexandria in space group R3m, lies 29 meV per atom below the crystal.", "In its magnetic order, a distortion strains the crystal by up to 0.5%, which is averaged out in the structure that is given."]}, "run_times": {"this_property": ["Our DFT code, r²SCAN single point with density of states (8 atoms, 350 k-points, 1,728-point k-mesh for the density of states, spin-polarised): 3.5 min on 16 vCPUs (Intel Xeon)."]}}